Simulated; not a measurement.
{"material": "amorphous SiO₂/largely crystalline HfO₂ with an oxide layer of Ba", "family": "dipole layers between amorphous silica and largely crystalline hafnia", "design": {"dopant": "Ba", "codopant": null, "share": 50}, "added_cations_1e14_per_cm2": {"Ba": 7.26}, "method": "Learned potentials made this structure. NEP89 quenched the two films, and PET-MAD relaxed them, and then, with every mass set to 25 u, melted the middle of the stack at 5000 K, held it at 3200 K for 4.5 ps, cooled it to 1400 K in 9 ps and then to 100 K, and relaxed it. r²SCAN at 500 eV (PAW, Γ point, dipole correction) then relaxed it for up to 12 steps, towards 0.12 eV/Å. Atoms tagged 0 stayed where the potentials put them, and those tagged 2 moved as one body. The undoped stacks' and crystalline oxides' values were calculated beforehand in the DFT code, with the same PAW files. A threshold shift is the vacuum step of a blank, which is the same stack with a layer of HfO₂, less this stack's.", "check_against_measurements": "This method missed its check: for six elements, differences between mean shifts were 0.32 V off, where 0.25 was allowed and predicting no change gives 0.44. That supports a large change's direction, and not its size. The other quantities are unchecked. No measured shift was compared for Ba.", "limits": "There is no silicon channel, gate metal or fixed charge, and the layer was put at the interface by hand. The potentials have no explicit long-range electrostatics. PET-MAD's energies favour large dipoles more than r²SCAN's do, so it probably exaggerates differences between layers. The slab's free faces can set its gap. The melt's height is fixed by an assumed volume for each oxide, which the added thickness mostly repeats.", "note": "This is one small glass. Its step scatters from glass to glass by 0.6 to 1.2 V, depending on the layer, so only the mean of many is a prediction. A state's shares are as the DFT code divides it among the atoms, and another division would give other shares.", "zero_of_the_shifts": "The blank only adds HfO₂ to HfO₂, which should shift nothing, yet its vacuum step lies 0.26 ± 0.05 V from that of the stack with no layer, for an unknown cause. So the zero of these shifts is unsure by about that much, and those from the blank were mostly more negative than the measured ones.", "threshold_shift_of_all_cells_V": {"mean": -1.329, "standard_error": 0.079, "cells": 126, "mean_from_the_stack_with_no_layer": -1.066}, "r2SCAN": {"vacuum_step_hafnia_less_silica_eV": -0.81, "slab_gap_eV": 4.285, "highest_filled_state_shares": {"O": 0.94, "Si": 0.0, "Hf": 0.02, "Ba": 0.04}, "lowest_empty_state_shares": {"O": 0.44, "Si": 0.0, "Hf": 0.54, "Ba": 0.02}, "threshold_shift_V": -1.048, "largest_force_left_eV_per_angstrom": 0.095, "dopants": {"Ba": {"effective_coordination_number": 5.72, "oxygen_bond_angstrom": 2.722, "share_of_its_oxygens_on_Si": 0.44, "share_of_its_oxygens_on_Hf": 0.61}}, "Si_O_Si_bridges": 44, "oxygens_on_one_Si": 8, "O_O_bonds": 0}, "structure_from_the_learned_potentials": {"cell_angstrom": [10.5, 10.5, 30.0], "elements": "O O Si O Si O O O O O Si Si O O O O O O O Si O O Si O O O O O Si O O O O Si O Si O Si O O Si O O O Si O O O Si O Si Si Si Si Si O O O O O O O O O Si Si Si Si O Si O Si Hf O O O Hf Hf O O O O O O Hf Hf O O O O O O O O O O O O O O O Hf Hf O O Hf Hf O O Hf Hf O O O Hf O O Hf Hf Hf O Hf O O O O O Hf O O Hf Hf O Hf O O O O Hf Hf O O Hf Hf O O Ba O Ba Ba Ba Ba Ba O Ba O O O O Ba", "tags": "0001001101111000001110110011010100000101011001001011111111001111100000001122122121212221211112212222221121111222212211221121211222112111121211121111111111111111", "positions_angstrom": [[3.497, 2.172, 6.41], [4.709, 10.22, 8.737], [0.591, 2.062, 8.772], [7.377, 2.529, 9.407], [2.102, 1.363, 6.42], [1.678, 7.81, 5.312], [0.761, 2.112, 10.38], [3.985, 4.501, 12.786], [9.574, 1.588, 8.428], [5.022, 10.089, 13.467], [6.971, 4.004, 9.853], [9.548, 5.166, 11.53], [5.661, 4.036, 10.848], [1.025, 2.388, 5.755], [9.637, 4.157, 6.503], [4.038, 8.484, 5.964], [7.383, 0.137, 8.379], [5.687, 0.768, 6.57], [3.309, 0.064, 15.582], [4.158, 4.599, 11.165], [9.845, 6.53, 10.686], [10.448, 8.305, 9.045], [4.429, 1.002, 9.735], [8.25, 4.48, 10.746], [1.365, 6.654, 7.693], [8.922, 6.267, 8.124], [7.788, 7.888, 9.851], [2.432, 8.015, 9.961], [2.509, 8.99, 6.07], [7.293, 9.294, 11.967], [2.26, 10.498, 5.545], [3.024, 0.933, 10.404], [4.19, 7.248, 8.341], [8.236, 1.189, 9.247], [9.948, 6.637, 5.778], [6.011, 10.142, 7.712], [7.526, 5.428, 6.084], [4.016, 7.489, 9.917], [5.747, 3.474, 6.485], [3.969, 8.208, 15.311], [4.978, 2.168, 7.025], [9.202, 5.418, 13.044], [0.451, 4.354, 11.426], [4.911, 2.234, 8.668], [9.001, 5.64, 6.632], [5.24, 8.314, 10.567], [5.216, 6.1, 6.445], [1.629, 1.094, 7.969], [1.58, 3.229, 11.26], [0.963, 3.523, 8.132], [3.729, 9.522, 14.329], [9.201, 7.246, 9.386], [5.492, 0.912, 12.645], [3.402, 3.168, 13.593], [6.743, 7.974, 11.147], [4.005, 6.104, 10.703], [2.917, 3.782, 10.521], [2.066, 2.663, 12.726], [6.573, 4.87, 8.538], [2.074, 9.091, 7.623], [7.115, 1.186, 12.934], [5.489, 0.943, 11.024], [8.67, 0.639, 10.697], [4.692, 2.141, 13.36], [8.172, 0.151, 12.164], [6.244, 4.941, 6.931], [4.938, 7.596, 6.973], [1.471, 7.997, 8.618], [6.199, 8.6, 7.245], [1.042, 6.544, 6.094], [1.518, 5.007, 5.81], [0.704, 3.779, 6.53], [9.932, 9.544, 20.533], [9.233, 3.857, 15.608], [6.395, 6.518, 22.872], [9.895, 3.995, 22.682], [6.495, 4.157, 20.516], [8.145, 5.403, 23.164], [8.14, 9.282, 24.618], [6.855, 5.054, 18.755], [6.395, 3.994, 22.681], [8.25, 5.396, 21.029], [2.894, 6.518, 22.874], [3.389, 8.677, 18.234], [4.644, 5.404, 23.164], [1.143, 0.155, 23.15], [8.148, 6.843, 24.684], [7.739, 2.232, 17.497], [9.894, 1.275, 22.864], [8.835, 9.286, 15.898], [8.043, 10.234, 21.022], [9.612, 8.076, 19.231], [4.674, 5.116, 21.005], [4.642, 9.283, 24.622], [4.644, 6.842, 24.688], [1.181, 5.246, 21.03], [6.392, 9.246, 22.669], [4.643, 4.029, 24.634], [9.895, 6.521, 22.862], [4.642, 1.587, 24.679], [9.895, 9.249, 22.667], [6.395, 7.993, 24.255], [2.44, 8.948, 16.618], [0.807, 2.64, 19.902], [2.894, 9.244, 22.668], [7.999, 4.207, 17.028], [10.039, 3.967, 20.513], [6.313, 10.349, 18.953], [6.807, 6.784, 12.186], [1.143, 5.403, 23.163], [9.895, 7.991, 24.25], [1.145, 4.029, 24.635], [1.144, 1.587, 24.681], [3.022, 5.611, 18.59], [2.894, 7.992, 24.255], [2.893, 1.27, 22.863], [9.592, 4.738, 18.722], [0.921, 1.171, 18.513], [9.894, 2.737, 24.262], [6.394, 2.736, 24.261], [5.818, 2.544, 19.633], [7.579, 1.337, 19.273], [8.143, 4.029, 24.637], [6.849, 7.636, 19.535], [2.892, 3.994, 22.679], [4.545, 0.03, 21.059], [4.332, 7.956, 20.525], [4.642, 0.154, 23.149], [1.139, 6.842, 24.685], [6.394, 1.27, 22.866], [6.081, 9.154, 20.52], [2.86, 6.375, 20.341], [8.144, 1.587, 24.683], [2.956, 9.49, 20.146], [1.154, 0.005, 20.929], [0.769, 9.871, 17.392], [1.628, 7.978, 20.302], [1.143, 9.282, 24.621], [9.863, 8.31, 17.146], [8.144, 0.157, 23.149], [9.531, 0.456, 19.102], [8.26, 2.843, 20.521], [8.359, 6.436, 19.216], [2.894, 2.736, 24.259], [8.602, 6.616, 17.168], [6.374, 4.57, 16.018], [8.703, 7.795, 13.85], [0.98, 7.521, 16.282], [1.262, 10.098, 11.499], [6.867, 4.43, 13.535], [3.327, 2.684, 20.559], [4.53, 1.941, 16.867], [5.175, 6.681, 17.407], [2.829, 0.72, 18.865], [9.61, 1.265, 15.413], [2.448, 9.306, 13.422], [0.95, 2.242, 16.964], [3.166, 3.444, 15.12], [9.45, 10.36, 13.052], [1.151, 4.74, 16.55]]}, "structure_after_r2SCAN": {"cell_angstrom": [10.5, 10.5, 30.0], "elements": "O O Si O Si O O O O O Si Si O O O O O O O Si O O Si O O O O O Si O O O O Si O Si O Si O O Si O O O Si O O O Si O Si Si Si Si Si O O O O O O O O O Si Si Si Si O Si O Si Hf O O O Hf Hf O O O O O O Hf Hf O O O O O O O O O O O O O O O Hf Hf O O Hf Hf O O Hf Hf O O O Hf O O Hf Hf Hf O Hf O O O O O Hf O O Hf Hf O Hf O O O O Hf Hf O O Hf Hf O O Ba O Ba Ba Ba Ba Ba O Ba O O O O Ba", "tags": "0001001101111000001110110011010100000101011001001011111111001111100000001122122121212221211112212222221121111222212211221121211222112111121211121111111111111111", "positions_angstrom": [[3.497, 2.172, 6.41], [4.709, 10.22, 8.737], [0.591, 2.062, 8.772], [7.364, 2.518, 9.386], [2.102, 1.363, 6.42], [1.678, 7.81, 5.312], [0.77, 2.113, 10.371], [4.012, 4.459, 12.781], [9.574, 1.588, 8.428], [4.965, 10.021, 13.438], [7.001, 4.001, 9.837], [9.621, 5.124, 11.45], [5.718, 4.04, 10.857], [1.025, 2.388, 5.755], [9.637, 4.157, 6.503], [4.038, 8.484, 5.964], [7.383, 0.137, 8.379], [5.687, 0.768, 6.57], [2.99, -0.11, 15.298], [4.204, 4.58, 11.166], [9.815, 6.567, 10.706], [10.448, 8.305, 9.045], [4.434, 1.004, 9.734], [8.336, 4.45, 10.65], [1.365, 6.654, 7.693], [8.922, 6.267, 8.124], [7.784, 7.919, 9.796], [2.432, 7.992, 9.951], [2.509, 8.99, 6.07], [7.306, 9.249, 11.946], [2.26, 10.498, 5.545], [3.026, 0.945, 10.398], [4.19, 7.248, 8.341], [8.236, 1.189, 9.247], [9.948, 6.637, 5.778], [6.011, 10.142, 7.712], [7.526, 5.428, 6.084], [4.014, 7.47, 9.925], [5.747, 3.474, 6.485], [3.816, 8.069, 15.158], [4.978, 2.168, 7.025], [9.32, 5.27, 12.985], [0.563, 4.411, 11.256], [4.911, 2.234, 8.668], [9.001, 5.64, 6.632], [5.249, 8.288, 10.567], [5.216, 6.1, 6.445], [1.629, 1.094, 7.969], [1.646, 3.225, 11.202], [0.963, 3.523, 8.132], [3.61, 9.346, 14.131], [9.195, 7.258, 9.376], [5.458, 0.851, 12.648], [3.399, 3.136, 13.586], [6.761, 7.942, 11.112], [4.017, 6.078, 10.699], [3.005, 3.736, 10.477], [2.071, 2.68, 12.684], [6.573, 4.87, 8.538], [2.074, 9.091, 7.623], [7.089, 1.107, 12.957], [5.488, 0.929, 11.026], [8.65, 0.644, 10.701], [4.668, 2.08, 13.368], [8.155, 0.11, 12.153], [6.244, 4.941, 6.931], [4.938, 7.596, 6.973], [1.471, 7.997, 8.618], [6.199, 8.6, 7.245], [1.042, 6.544, 6.094], [1.518, 5.007, 5.81], [0.704, 3.779, 6.53], [9.7, 9.404, 20.34], [8.92, 3.712, 15.403], [6.155, 6.363, 22.675], [9.655, 3.84, 22.486], [6.25, 4.011, 20.33], [7.905, 5.248, 22.968], [7.901, 9.127, 24.421], [6.616, 4.924, 18.587], [6.155, 3.839, 22.484], [8.018, 5.26, 20.838], [2.655, 6.362, 22.677], [3.145, 8.564, 18.0], [4.404, 5.249, 22.967], [0.903, 0.0, 22.953], [7.908, 6.688, 24.488], [7.475, 2.081, 17.323], [9.654, 1.12, 22.667], [8.608, 9.095, 15.724], [7.8, 10.101, 20.817], [9.371, 7.93, 19.064], [4.428, 4.967, 20.804], [4.402, 9.128, 24.425], [4.405, 6.687, 24.491], [0.941, 5.095, 20.832], [6.152, 9.091, 22.472], [4.403, 3.874, 24.437], [9.655, 6.366, 22.666], [4.403, 1.432, 24.482], [9.655, 9.094, 22.47], [6.156, 7.838, 24.058], [2.197, 8.794, 16.38], [0.563, 2.488, 19.716], [2.655, 9.089, 22.471], [7.775, 4.077, 16.895], [9.806, 3.823, 20.326], [6.061, 10.225, 18.746], [6.904, 6.72, 12.095], [0.904, 5.248, 22.966], [9.655, 7.836, 24.053], [0.905, 3.874, 24.438], [0.904, 1.432, 24.484], [2.753, 5.48, 18.394], [2.655, 7.837, 24.058], [2.654, 1.115, 22.666], [9.349, 4.578, 18.533], [0.687, 1.024, 18.327], [9.655, 2.582, 24.066], [6.154, 2.581, 24.064], [5.574, 2.403, 19.445], [7.351, 1.194, 19.111], [7.903, 3.874, 24.44], [6.613, 7.514, 19.331], [2.653, 3.838, 22.482], [4.299, -0.119, 20.854], [4.091, 7.815, 20.296], [4.403, -0.001, 22.952], [0.9, 6.687, 24.488], [6.154, 1.115, 22.67], [5.841, 9.023, 20.319], [2.618, 6.224, 20.152], [7.904, 1.432, 24.486], [2.718, 9.342, 19.926], [0.921, -0.136, 20.711], [0.551, 9.701, 17.231], [1.396, 7.834, 20.092], [0.903, 9.127, 24.424], [9.638, 8.145, 16.979], [7.904, 0.002, 22.952], [9.291, 0.308, 18.889], [8.02, 2.7, 20.338], [8.115, 6.302, 19.044], [2.654, 2.581, 24.062], [8.4, 6.449, 17.005], [6.18, 4.488, 15.883], [8.975, 7.699, 13.624], [0.712, 7.395, 15.993], [1.199, 10.09, 11.384], [6.944, 4.345, 13.495], [3.09, 2.523, 20.375], [4.42, 1.624, 16.776], [4.946, 6.529, 17.209], [2.607, 0.602, 18.647], [9.269, 1.116, 15.362], [2.507, 9.033, 13.043], [0.658, 2.111, 16.792], [3.098, 3.368, 15.108], [9.467, 10.333, 12.998], [0.956, 4.59, 16.393]]}, "run_times": ["melt and quench of 2 cells with the learned potential PET-MAD, 64 runs (160 atoms): 2,282 to 7,462 s each on 4 vCPUs (AMD EPYC, Intel Xeon).", "r²SCAN relaxation, 126 runs (160 atoms): 100 to 864 s each on 16 vCPUs (AMD EPYC, Intel Xeon).", "HSE06 single point, 4 runs (160 atoms): 441 to 710 s each on 16 vCPUs (AMD EPYC, Intel Xeon)."]}